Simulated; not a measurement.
{"formula": "Ge", "space_group": "Fd-3m", "property": "point defect", "of": {"defect": "interstitial Mo"}, "method": {"name": "r²SCAN supercell at one k-point, searched from several starting structures in PBEsol, corrected for its size, and set against HSE06's band edges, with the energies of the states that are stable or nearly so from a larger supercell of 128 atoms", "program": "VASP 6.6.1, with our DFT code for the band edges and the permittivity, and pydefect 0.10.1 for the correction", "known_error": "Twenty-nine levels of Ti to Cu, nearly all in tetrahedral semiconductors, were 0.2 eV from measured ones on average, but both in gaps of over 3.5 eV were 0.8 too high; formation energies were 0.5 eV off for Schottky and Frenkel pairs, nearly all in halides, and a like calculation of neutral oxygen vacancies was 0.8 eV off; those tests had no larger supercell and no 4d or 5d guest. This method failed a later check on impurities in Ge, which was that check's only host with a gap under 1 eV. It missed 7 of 21 measured levels, and we allowed at most a fifth. With each missed one put at a band edge, it was off by 24% of the gap on average, and a guess of mid-gap by 23%. That leaves out 9 more, which it hadn't settled or hadn't been run for."}, "caution": "Some of these results are doubtful; see the notes after them.", "structure": {"origin_choice": 2, "cell": {"a": 5.673}, "sites": [["Ge", "8a", 0.125, 0.125, 0.125]], "relaxed_in": "r²SCAN", "starting_structure": "a measured one from the Crystallography Open Database"}, "values": {"host_band_gap_eV": 0.77, "stable_charges": [1, 0], "transition_levels": [{"charges": "+1/0", "above_valence_band_eV": 0.35, "below_conduction_band_eV": 0.42}], "formation_energy_with_fermi_level_at_valence_band_top_eV": {"+3": 4.59, "+2": 4.09, "+1": 4.05, "0": 4.39, "-1": 5.35}, "formation_energy_with_fermi_level_in_mid_gap_eV": 4.39, "growth_for_these_energies": {"favours_the_defect": "most", "chemical_potentials_from_elements_at_0_K_eV": {"Mo": -0.43}, "in_equilibrium_with": ["elemental Ge", "solid MoGe₂ from the Materials Project"]}, "unpaired_electrons": {"+1": 1, "0": null}, "capture_of_a_carrier": {"charge_before": 1, "captures": "electron", "zero_phonon_line_eV": 0.42, "relaxation_energy_eV": 0.08, "mean_phonon_energy_meV": 21, "huang_rhys_factor": 3.8, "classical_barrier_to_nonradiative_capture_eV": 0.34, "emission_peak_if_radiative_eV": 0.33, "emission_width_at_300_K_eV": 0.16}}, "ground_state": {"method": "r²SCAN", "program": "our DFT code", "energy_above_hull_meV_per_atom": 0, "magnetic_order": "none"}, "notes_on_the_results": {"notes": ["Charges from +4 to −2 were calculated, in a supercell of 54 atoms whose images lie 12.0 Å apart. There, at one mean-value k-point, away from Γ, VASP relaxed 19 defect structures with PBEsol, and then, with r²SCAN, the best at each charge that the defect held. A relaxation stops, often at its first step in the second functional, once it is predicted to gain under 4 meV more in the first or 8 meV in the second, and that gain is counted. One that runs out of steps may have up to 50 meV left. The size correction (after Kumagai and Oba) uses a static permittivity of 17.5. Across a direct gap of only 0.37 eV that permittivity may be too large, and so the correction too small.", "Aligned by the mean electrostatic potential, HSE06's valence-band top lies 0.12 eV below r²SCAN's, and its conduction-band bottom 0.24 eV above r²SCAN's, whose gap is 0.41 eV with the supercell's settings. Unless it is said below, a deep level stays put while those edges move, so its depth changes by that edge's shift.", "With r²SCAN, VASP also relaxed the states that are stable or nearly so in a larger supercell, of 128 atoms whose images lie 16.0 Å apart, and corrected them likewise. That changed their energies by +0.02 eV at +2, +0.06 eV at +1, +0.01 eV at 0 and −0.01 eV at −1. The results include those changes, while the structures, the relaxation that follows a capture and any other state's energy are the first cell's. Counting from the valence-band top, the first cell alone gave (+1/0) at 0.40 eV.", "No negative state was found to be stable in the gap (though the crossing (0/−1) lies only 0.19 eV inside the conduction band).", "At a charge of +1, with one unpaired electron and 63% of the atoms' spin on one Mo, it has 10 Ge at 2.46 to 2.92 Å. At a charge of 0, it has 10 Ge at 2.46 to 2.97 Å.", "These energies put the crystal 1 meV per atom above its competing phases of other formulas, which is within the functional's error, so it is taken as level with them, which narrows the chemical potentials' range or fixes them. From its element at 0 K, whatever else that would form, it costs 0.43 eV less.", "At a charge of +1 the defect can capture an electron from the conduction-band bottom, which frees 0.42 eV. The atoms then move, by 1.8 amu^½ Å in mass-weighted distance, and give 0.08 eV to phonons, so the emission peaks at 0.33 eV. By the forces that set off that motion, the phonons' mean energy is 21 meV, and so the Huang–Rhys factor is 3.8. That makes the band 0.10 eV wide at half its height in the cold, and 0.16 eV at 300 K. The two states' parabolas cross 0.34 eV up, which is the classical barrier to capture without light. Any error in HSE06's gap passes into these energies. Stiff modes rule the phonons' mean energy, so the Huang–Rhys factor is a lower bound. This isn't the light of a transition within Mo's own d or f shells, which wasn't calculated. In our tests in GaN, this method's emission peaks were 0.15 to 0.9 eV too low.", "Where Mo has a partly filled d or f shell, its levels are less sure, since r²SCAN misplaces such a shell. The spin isn't settled, since in the first supercell, with two unpaired electrons the charge of 0 lies only about 0.14 eV higher than with none.", "These numbers aren't settled, and are only for information. With the Fermi level at the valence-band top, the formation energy came out at 6.64 eV at a charge of −2.", "At a charge of +3, where it isn't stable, the last carriers may be the band's own, which only so small a cell holds near the defect. Each charge's spin was chosen at a k-point that splits degenerate levels, and in PBEsol unless another came close there, so a higher one may be the true one. Only its likeliest places were calculated, so a lower one may have been missed. Only the nearest neighbours are listed, so longer bonds may be left out.", "The functionals r²SCAN, HSE06 and DD-RSH-CAM agree that this defect can turn positive (a donor level), but not on its charges: in r²SCAN it is stable at a charge of +1 and 0; in HSE06 and DD-RSH-CAM at +2, +1 and 0. A level counts here however deep it is, and needn't dope the crystal. Of the levels that can be compared, (+1/0) differs most: r²SCAN, HSE06 and DD-RSH-CAM put it 45%, 62% and 58% of the way up their gaps, and differ by 17% of the gap. These results aren't independent: each hybrid starts from r²SCAN's structures and spins and tries no other charge, and r²SCAN takes HSE06's band edges.", "Across a series of dopants between the atoms in this crystal, r²SCAN, HSE06 and DD-RSH-CAM mostly agree on the trend of the levels that all three give as values. Among 8 dopants, 22 pairs of those levels have the same charges and lie at least 5% of the gap apart in some functional, and all three put 20 of these pairs in the same order. That leaves out any level that one of them doesn't settle, on which they may agree less. On whether a dopant can turn positive, negative, both or neither anywhere in the gap, they agree for 12 of the 14 whose stable charges all three give.", "The remaining notes are on the crystal's structure and ground state.", "In r²SCAN, a gap as narrow as this crystal's is often half the real one, or less."]}, "run_times": {"this_property": ["Our DFT code, r²SCAN single point (2 atoms, 6×6×6 k-mesh): 4 s on 4 vCPUs (Intel Xeon).", "Our DFT code, HSE06 single point with band energies (2 atoms, 7×7×7 k-mesh, bands at 3 k-points): 10 s on 16 vCPUs (AMD EPYC).", "Our DFT code, r²SCAN single point with band energies (2 atoms, 7×7×7 k-mesh, bands at 4 k-points): 5 s on 4 vCPUs (Intel Xeon).", "Our DFT code, r²SCAN DFPT Γ-point phonons, permittivity and Born charges with their ground state (2 atoms, 9×9×9 k-mesh, further k-points of its own for the field's response): 20 s on 4 vCPUs (Intel Xeon).", "pydefect, finite-size charge corrections, 29 runs: 2 to 3 s each on 4 vCPUs, summing to 73 s.", "Its runs, timed or not, include those on the perfect crystal, and any on an element, but not those behind its hull of competing phases."]}}